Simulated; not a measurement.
{"formula": "Ba2SrUO6", "space_group": "P2_1/c", "property": "spin–orbit splittings at the band edges", "method": {"name": "r²SCAN with spin–orbit coupling", "program": "dft", "known_error": "In our tests on 11 semiconductors with no atom heavier than tellurium, r²SCAN's split-off energies were typically 5% under the measured ones (in Carrier and Wei, arXiv:cond-mat/0403409), while its gaps are usually too narrow, and its spin splittings have had only one test against measurement (Sakano et al., arXiv:1205.3005)."}, "notes": ["The bands, and so the gap, were made self-consistent with spin–orbit coupling, with no atom moved.", "The crystal has an inversion, which with time reversal keeps every level twofold, so no band's spins are split.", "Coordinates of k are in the reciprocal axes of the conventional cell.", "The remaining notes are on the crystal's structure and ground state.", "Where empty 5f levels set the gap, that in r²SCAN can be far narrower than a hybrid functional's, and we haven't tested it against measurement.", "With spin–orbit coupling a gap in r²SCAN is usually too narrow, so it needn't be nearer the real one than the gap without."], "values": {"r²SCAN_gap_without_the_coupling_eV": 2.51, "r²SCAN_gap_with_the_coupling_eV": 2.18, "valence_top_at": "zone-boundary point k = (0.5, 0.5, −0.5)", "conduction_bottom_at": "zone-boundary point k = (0.5, 0, 0)", "valence_spin_splitting_meV": 0, "valence_spin_splitting_coefficient_α_eV_Å": 0, "conduction_spin_splitting_meV": 0, "conduction_spin_splitting_coefficient_α_eV_Å": 0}, "structure": {"cell": {"a": 6.254, "b": 6.301, "c": 10.81, "beta": 125.09}, "sites": [["Ba", "4e", 0.2578, 0.0336, 0.7491], ["Sr", "2a", 0, 0, 0], ["U", "2d", 0.5, 0, 0.5], ["O", "4e", 0.1845, 0.0302, 0.2732], ["O", "4e", 0.2782, 0.6914, 0.043], ["O", "4e", 0.3634, 0.2343, 0.0524]], "relaxed_in": "r²SCAN", "starting_structure": "a calculated one from the Materials Project"}, "ground_state": {"method": "r²SCAN", "program": "dft", "energy_above_hull_meV_per_atom": 0, "magnetic_order": "none"}, "notes_on_the_results": {"notes": ["Without the coupling, neither edge is a threefold level that lies clear of the other bands, so no split-off energy is given."]}, "run_times": {"this_property": ["r²SCAN+SOC single point with band energies (20 atoms, 36 k-points, with a search for the band edges over many further k-points): 6.5 min on 16 vCPUs (AMD EPYC)."]}}